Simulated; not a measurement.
{"formula": "TiCrSi4", "space_group": "P2", "property": "relaxed structure and formation energy", "method": {"name": "r²SCAN", "program": "dft", "known_error": "On magnetic metals in our tests, it missed measured formation enthalpies by 0.08 eV per atom and volumes by 2% on average. Its competing phases and elements may have used any of our builds. Put on one zero, their energies agreed within 0.13 meV per atom in nine of ten, but about one magnetic run in fifty ended in another state."}, "notes": ["A learned potential took the relaxation's first steps, and DFT finished it. No distortion of lower symmetry was looked for, except any that an order of spins or orbitals brings, so the crystal may be unstable against one.", "The hull is built from a list of measured and predicted phases of these elements, in the same method. Most of those were relaxed by a learned potential and then loosely by DFT, which in a few left the potential's cell as it was.", "In our tests the cohesive energies of 22 transition metals missed by 0.4 eV per atom on average, and a compound carries its elements' errors in proportion.", "The states at the Fermi level are averaged over about 0.1 eV.", "A label such as Ti1 counts that element's sites, in the structure's order.", "The formation energy is relative to ω-Ti (lower in r²SCAN than its usual form), antiferromagnetic bcc Cr and diamond Si.", "The TiSi₂ in the mixture lies 23 meV per atom below its usual form, which is in space group Fddd (COD 1532210).", "Our list of phases has no other structure of this formula, so none was compared.", "The relaxed crystal is itself among the listed phases, one from the Materials Project.", "r²SCAN puts the magnetic metals Cr, Fe and Co too low in energy beside many of their compounds, so one that has been made can seem unstable, most of all where that element is among its competing phases. In our tests, the formation energies of CoSb, Co₂P, Zr₂Co, HfCo₂, FeGe, FeSi and Cr₃Si lay about 0.1 to 0.2 eV per atom above measured ones, but those of Pt's alloys with Cr or Fe (CrPt₃, FePt, FePt₃ and Fe₃Pt) lay about as far below.", "r²SCAN can give a metal moments that are too large, or that the real one lacks, and can choose the wrong order."], "values": {"formation_energy_eV_per_atom": -0.336, "energy_above_hull_meV_per_atom": 71, "cohesive_energy_eV_per_atom": 4.81, "band_gap_eV": 0.0, "states_at_fermi_level_per_eV_per_atom": 0.33, "unenhanced_sommerfeld_coefficient_mJ_per_K2_per_mol_of_atoms": 0.78, "density_g_per_cm3": 4.58, "volume_Å3_per_atom": 12.83, "magnetic_order": "antiferromagnetic", "kind_of_order_is_decided_in_this_method": true, "net_moment_μB_per_formula_unit": 0.0, "dimensions_of_bonding": 3, "is_polar": true, "nearest_neighbours_Å": {"Cr–Si": 2.44, "Si–Si": 2.46, "Ti–Si": 2.51}, "neighbours": {"Ti1": "10 Si at 2.51 to 2.68 Å and 4 Cr (2 at 3.10 and 2 at 3.11 Å)", "Ti2 and Ti3": "10 Si at 2.53 to 2.69 Å, 2 Ti at 3.11 Å and 2 Cr at 3.14 to 3.16 Å", "Cr1 and Cr3": "10 Si at 2.44 to 2.67 Å, 2 Cr at 3.10 Å and 2 Ti at 3.10 to 3.14 Å", "Cr2": "10 Si at 2.49 to 2.67 Å and 4 Ti (2 at 3.11 and 2 at 3.16 Å)", "Si1 and Si5": "4 Cr at 2.44 to 2.67 Å, 5 Si at 2.46 to 2.73 Å and 1 Ti at 2.52 to 2.54 Å", "Si2 and Si3": "5 Si at 2.47 to 2.74 Å, 1 Cr at 2.49 to 2.50 Å and 4 Ti at 2.56 to 2.69 Å", "Si4": "5 Si at 2.47 to 2.66 Å, 2 Ti at 2.51 and 2.53 Å and 3 Cr (1 at 2.62, 1 at 2.64 and 1 at 2.67 Å)", "Si6": "5 Si at 2.48 to 2.70 Å, 2 Cr at 2.49 and 2.51 Å and 3 Ti (1 at 2.62, 1 at 2.63 and 1 at 2.68 Å)"}, "lowest_mixture_of_other_formulas": [{"formula": "CrSi2", "space_group": "I4/mmm", "share_of_atoms": 0.5, "formation_energy_eV_per_atom": -0.267, "structure_is_from": "the Materials Project"}, {"formula": "TiSi2", "space_group": "Cmcm", "share_of_atoms": 0.5, "formation_energy_eV_per_atom": -0.547, "structure_is_from": "the Materials Project"}], "energy_above_that_mixture_meV_per_atom": 71}, "structure": {"cell": {"a": 4.56, "b": 12.728, "c": 4.575, "beta": 119.59}, "sites": [["Ti", "1a", 0, 0, 0], ["Ti", "1a", 0, 0.4967, 0], ["Ti", "1c", 0.5, 0.6634, 0], ["Cr", "1b", 0, 0.3279, 0.5], ["Cr", "1b", 0, 0.8339, 0.5], ["Cr", "1c", 0.5, 0.165, 0], ["Si", "2e", 0.1743, 0.1662, 0.3432], ["Si", "2e", 0.1787, 0.6677, 0.3427], ["Si", "2e", 0.3353, 0.4937, 0.6559], ["Si", "2e", 0.3352, 0.8324, 0.171], ["Si", "2e", 0.3401, 0.328, 0.1699], ["Si", "2e", 0.3401, 0.9986, 0.6619]], "relaxed_in": "r²SCAN", "before_relaxation": {"source": "a calculated one from the Materials Project", "space_group": "P2", "cell": {"a": 4.596, "b": 12.823, "c": 4.614, "beta": 119.57}, "sites": [["Ti", "1a", 0, 0, 0], ["Ti", "1a", 0, 0.4972, 0], ["Ti", "1c", 0.5, 0.6639, 0], ["Cr", "1b", 0, 0.3298, 0.5], ["Cr", "1b", 0, 0.8338, 0.5], ["Cr", "1c", 0.5, 0.1644, 0], ["Si", "2e", 0.1717, 0.1668, 0.3421], ["Si", "2e", 0.1788, 0.6675, 0.3427], ["Si", "2e", 0.3351, 0.4945, 0.6566], ["Si", "2e", 0.335, 0.8324, 0.1706], ["Si", "2e", 0.3412, 0.3285, 0.1695], ["Si", "2e", 0.3408, 0.9987, 0.6622]]}}, "notes_on_the_results": {"notes": ["The CrSi₂ in the mixture lies 21 meV per atom below a measured form, which is in space group P6_422 (COD 1532201)."]}, "run_times": {"relaxation_and_ground_state": ["The learned potential PET-OMat, first guess at the structure, which DFT may not use (18 atoms): 12 s on 4 vCPUs (Intel Xeon).", "r²SCAN single point, 22 runs: from 24 s (18 atoms, 144 k-points, light settings) to 6.5 min (36 atoms, 72 k-points, spin-polarised, light settings) on 4 vCPUs, summing to 48 min.", "r²SCAN single point, 2 runs (36 atoms, 192 k-points, spin-polarised): 86 s to 1.9 min each on 16 vCPUs (AMD EPYC).", "r²SCAN relaxation, 3 runs (spin-polarised): from 51 s (18 atoms, 192 k-points, 5 steps) to 2.5 min (36 atoms, 96 k-points, 7 steps) on 16 vCPUs (AMD EPYC), summing to 4.6 min.", "r²SCAN relaxation (18 atoms, 144 k-points, spin-polarised, 10 steps): 4.8 min on 4 vCPUs (Intel Xeon 6975P-C).", "r²SCAN relaxation (18 atoms, 192 k-points, spin-polarised, 5 steps): 6 s on one H100 GPU.", "r²SCAN single point, 2 runs (spin-polarised, light settings): 3.2 min (18 atoms, 144 k-points) and 17 min (36 atoms, 72 k-points) on 4 vCPUs (Intel Xeon).", "r²SCAN single point with band energies (36 atoms, 192 k-points, bands at 154 k-points, spin-polarised): 11 s on one H100 GPU.", "Together these used 7.0 vCPU-hours and 16 s of an H100."]}}